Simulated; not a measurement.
{"formula": "Ge", "space_group": "Fd-3m", "property": "the gap and the moments in HISS, a hybrid with two range separations", "method": {"name": "a middle-range hybrid, starting from the crystal as relaxed in r²SCAN", "program": "dft", "run_in": "HISS", "in_general": "HISS has exact exchange only at middle range (Lucero et al., 2012). Spin–orbit coupling and zero-point motion are left out. Allowing for those, in our tests it usually beat HSE06 in main-group semiconductors above 1.5 eV (tetrahedral ones mostly within 0.3), copper and silver halides, and wide-gap ionic crystals, though there it stays too narrow. Narrower gaps were too wide, and transition-metal oxides' by up to 3 eV. The DFT code gives the levels and the moments, and our own scripts find the band edges among them.", "caveats": ["The authors of HISS fitted its three parameters partly to the band gaps of a small set of solids, and this crystal may have been among them."]}, "notes": ["The DFT code calculated the crystal as relaxed in r²SCAN, with no atom moved, in HISS, which has exact exchange only at middle range, on PBE: at most 36%, where two electrons are 0.8 Å apart, and none where they meet or are far apart."], "values": {"band_gap_by_HISS_in_eV": 1.03, "excess_of_the_least_direct_gap_over_the_band_gap_by_HISS_in_eV": 0.09}, "structure": {"origin_choice": 2, "cell": {"a": 5.673}, "sites": [["Ge", "8a", 0.125, 0.125, 0.125]], "relaxed_in": "r²SCAN", "starting_structure": "a measured one from the Crystallography Open Database"}, "notes_on_the_results": {"notes": ["Band gap (HISS): 1.03 eV, indirect, from Γ to L. The least direct gap is 1.12 eV, at Γ. r²SCAN's own gap is 0.37 eV, and direct."]}, "run_times": {"this_calculation": ["HISS single point with band energies (2 atoms, 7×7×7 k-mesh, bands at 3 k-points): 20 s on 16 vCPUs (Intel Xeon)."]}}